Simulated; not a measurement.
{"formula": "Ti3GaCN", "space_group": "P-3m1", "property": "electric field gradients and quadrupole couplings", "method": {"name": "r²SCAN", "program": "dft", "known_error": "In our tests on 74 crystals, 83 quadrupole couplings of various elements lay typically 10% from the measured ones, and within 25% four times in five, though small ones can be far off."}, "notes": ["The gradients are for atoms at rest. Vzz is the tensor's principal value of largest size. A coupling is the size of eQVzz/h, for the isotope's tabulated quadrupole moment Q (Stone, IAEA, INDC(NDS)-0833, 2021). A site's number counts its element's sites in the structure's order."], "structure": {"cell": {"a": 3.05, "c": 18.082}, "sites": [["Ti", "1a", 0, 0, 0], ["Ti", "1b", 0, 0, 0.5], ["Ti", "2d", "1/3", "2/3", 0.1279], ["Ti", "2d", "1/3", "2/3", 0.3687], ["Ga", "2c", 0, 0, 0.2473], ["C", "2d", "1/3", "2/3", 0.5716], ["N", "2d", "1/3", "2/3", 0.9313]], "relaxed_in": "r²SCAN", "starting_structure": "a calculated one from the Open Quantum Materials Database"}, "values": {"sites": {"Ti1": {"Vzz_1e21_V_per_m2": -0.12, "asymmetry": 0.0, "isotope": "49Ti", "quadrupole_coupling_size_MHz": 0.693, "highest_NQR_line_MHz": 0.148}, "Ti2": {"Vzz_1e21_V_per_m2": -0.27, "asymmetry": 0.0, "isotope": "49Ti", "quadrupole_coupling_size_MHz": 1.63, "highest_NQR_line_MHz": 0.35}, "Ti3": {"Vzz_1e21_V_per_m2": 1.11, "asymmetry": 0.0, "isotope": "49Ti", "quadrupole_coupling_size_MHz": 6.64, "highest_NQR_line_MHz": 1.42}, "Ti4": {"Vzz_1e21_V_per_m2": 2.82, "asymmetry": 0.0, "isotope": "49Ti", "quadrupole_coupling_size_MHz": 16.8, "highest_NQR_line_MHz": 3.61}, "Ga": {"Vzz_1e21_V_per_m2": -15.1, "asymmetry": 0.0, "Vzz_axis": "along c", "isotope": "69Ga", "quadrupole_coupling_size_MHz": 62.3, "highest_NQR_line_MHz": 31.2}, "C": {"Vzz_1e21_V_per_m2": 0.48, "asymmetry": 0.0}, "N": {"Vzz_1e21_V_per_m2": 0.14, "asymmetry": 0.0, "isotope": "14N", "quadrupole_coupling_size_MHz": 0.07, "highest_NQR_line_MHz": 0.053}}}, "ground_state": {"method": "r²SCAN", "program": "dft", "energy_above_hull_meV_per_atom": 14, "magnetic_order": "none"}, "notes_on_the_results": {"notes": ["By Löwdin's projections, Ga's p orbital along the axis of Vzz holds 1.08 electrons, and the two across it 0.66 each on average. These counts move charge from anions to cations, so they compare only between sites with like neighbours, and to about 0.03 electron. In our tests such counts followed large changes of a gradient, but not always those of about 10%.", "At Ti1, Ti2, Ti3, Ti4, C and N, a coarser mesh of k-points may change the gradient by up to a quarter, or by 0.04 × 10²¹ V/m² where it is small."]}, "run_times": {"this_property": ["r²SCAN single point with electric field gradients (12 atoms, 1,764 k-points): 14 s on 16 vCPUs (AMD EPYC).", "r²SCAN single point with electric field gradients (12 atoms, 768 k-points): 22 s on 4 vCPUs (AMD EPYC).", "r²SCAN single point (12 atoms, 768 k-points): 25 s on 4 vCPUs (AMD EPYC).", "Together these used 6.9 vCPU-minutes."]}}